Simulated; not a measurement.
{"formula": "Ca3BN3", "space_group": "P4/mmm", "property": "orbital make-up of the electronic states", "method": {"name": "r²SCAN, with Löwdin's projections of the states", "program": "our DFT code", "known_error": "In our tests on 61 crystals, our DFT code and VASP agreed within 0.05 eV on a centre and 1 point on a share nine times in ten, but another choice of orbitals often changes a share by 10 to 60% of itself, and typically moves a centre by 0.1 eV, or by 0.3 for an early metal's d and 0.7 for a metal's p."}, "notes": ["Our DFT code projects the states on free atoms' orbitals, made orthogonal by Löwdin's method, and our own script averages over energy, so counts and shares are approximate.", "A shell's centre is the mean energy of the middle 80% of its filled states, over all its element's atoms, and its marks are the means around their 10% and 90% points. Its count includes its share of the bonds, so a formally empty shell has one too.", "What a shell has below the lowest energy that is counted, as in the 2s bands of N, O and F, is left out, so its count can be short.", "Energies are from the valence-band top, and states are counted down to −12 eV. A shell may have gaps between its marks, so its centre is a mean and needn't be a level. Weight in a distant band can pull a mark far out, and the centre too.", "The shares of the highest filled and the lowest empty state are means over any states that are degenerate with them. Those within 0.3 eV can differ, since a flatter band nearby can outweigh that state.", "The empty d shell of Ca is projected on for the shares, and not for the counts.", "The d shell of Ca is wide enough to take in part of the neighbours' states, so its weight in the filled states can be too high."], "caution": "Some of these results are doubtful; see the notes after them.", "structure": {"cell": {"a": 3.547, "c": 8.108}, "sites": [["Ca", "1a", 0, 0, 0], ["Ca", "2h", 0.5, 0.5, 0.2771], ["B", "1b", 0, 0, 0.5], ["N", "1c", 0.5, 0.5, 0], ["N", "2g", 0, 0, 0.334]], "relaxed_in": "r²SCAN", "starting_structure": "a measured one from the Crystallography Open Database"}, "values": {"filled_shells": {"B 2p": {"electrons_per_atom": 1.5, "centre_eV": -5.21, "lower_mark_eV": -6.0, "upper_mark_eV": -4.4}, "N 2p": {"electrons_per_atom": 4.6, "centre_eV": -3.19, "lower_mark_eV": -5.9, "upper_mark_eV": -1.0}}, "shares_within_0.3_eV_of_the_valence_band_top_percent": {"N 2p": 84, "Ca 3d": 13, "the rest": 3}, "shares_within_0.3_eV_of_the_conduction_band_bottom_percent": {"Ca 3d": 14, "N 2p": 9, "the rest": 77}, "shares_of_the_highest_filled_state_percent": {"N 2p": 88, "Ca 3d": 9, "the rest": 3}, "shares_of_the_lowest_empty_state_percent": {"Ca 3d": 12, "N 2p": 4, "the rest": 84}}, "ground_state": {"method": "r²SCAN", "program": "our DFT code", "energy_above_hull_meV_per_atom": 0, "magnetic_order": "none"}, "notes_on_the_results": {"notes": ["The rest of the states lies in shells that aren't named, such as most elements' outer s, or in no orbital, as between the atoms. At the conduction-band bottom it is so large that the named shells are a poor description. Most metals' empty p shells aren't projected on, so their neighbours' counts and shares take in part of that weight.", "The remaining notes are on the crystal's structure and ground state.", "At its size, the gap in r²SCAN is typically 20 to 40% too narrow, by our tests, and can be under half the real one."]}, "run_times": {"this_property": ["Our DFT code, r²SCAN single point with density of states, 2 runs (7 atoms, 256 k-points, 1,792-point k-mesh for the density of states): 7 to 16 s each on 4 vCPUs.", "Of these, the runs added for the analysis of the shells used 28 vCPU-seconds.", "Of these, the runs added for the analysis of the band edges used 64 vCPU-seconds."]}}